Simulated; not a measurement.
{"film": "amorphous In–Ga–Zn oxide (In:Ga:Zn = 3:2:1)", "defect": "one N in place of an O", "series": "N atoms in place of O in amorphous In–Ga–Zn oxide (In:Ga:Zn = 3:2:1), from site to site", "method": "Plane-wave PAW DFT in our DFT code, at the one k-point (¼, ¼, ¼) and at the film's own fixed lattice. r²SCAN found the structures, with the middle of a smooth cutoff at 330 eV in the searches and then at 540 eV. HSE06, DD-PBE0 and HISS are single points at those structures, at 510 eV. DD-PBE0 has 1/ε∞ = 0.267 of exact exchange, by the film's calculated ε∞, and HISS is a double range-separated hybrid. An even number of electrons was relaxed without spin, and then tested for a lower magnetic state in r²SCAN, but not in the hybrids. \"HSE06, relaxed\" is no single point, but has each structure converged again in HSE06. At each charge DFT relaxed starting structures about the site. Where a first round of those gave a form of the wanted sort, with an even number of electrons, a learned potential proposed more. The lowest form of that sort was taken, which needn't be the lowest in the cell. Where hops were searched, it then settled, step by step, into any lower minimum that it reaches with its charge kept, either over less than 0.2 eV or, if that minimum is no hop away, by a way no higher than its lowest hop. The film wasn't annealed about it. At −1 it's the ion N³⁻ at the chosen O's site, or within 2.5 Å of it. At 0 that N has one hole, and at +1 it's bonded to a neighbouring O, wherever the two then lie. A lone N with two holes, or one that is bonded to several O, wasn't searched. A single hole counts as trapped if two atoms have at least 0.45 of its spin in r²SCAN, by Hirshfeld's moments. r²SCAN tends to spread a hole, and to distort the film too little about it. It may find none where a hybrid would, and the hybrids' single points may bind one too weakly. That, or a missed form, would make the correlation energy U too low. A formation energy has the Fermi level at the same method's conduction edge, counts N from ½N₂ and O from ½O₂ at rest, and has Kumagai and Oba's correction for a charge's images. A level (q/q′) is the Fermi level at which those charges' lowest forms tie. Unless they say otherwise, levels are counted from the same method's conduction edge in the perfect cell, with its atoms at rest, so a positive one is in the band. The valence edge is that cell's highest filled level, and a level under it means that the holes would rather be in the band. Two charges' forms may lie at different places, and what is calculated from both then includes the energy of that move. The edges are from a 2×2×2 mesh through Γ. Electrons that spread over more than a quarter of the atoms are the band's, and give no value. Atoms' charges and spins, lengths and harmonic wavenumbers are r²SCAN's, the last with all but the defect's own atoms held. A free energy adds the ideal gases, those atoms' modes and an O₂'s spin states, less the chosen O's three modes for each O of the film that those atoms include or replace, and no other change in the film's vibrations or edges. To see whether the glass itself had relaxed, each of r²SCAN's forms was undone and relaxed, which can miss a gain. A form one hop away wasn't, and may include one. It's the end of a hop that was recorded, and others may end lower. In, Ga and Zn count as bonded to O, F or N within 2.65, 2.35 and 2.5 Å, and to Cl within 0.35 more. Two anions are bonded within 2.1 Å, or 2.3 with Cl. A metal's count of O leaves out an added O₂. Its bond to O is broken or made if it passes that length by 0.15 Å on both sides. Coordinates are in Å from the middle of the defect's anions, or from the O that has most of a lone hole, as are a form's distances to the chosen site and to other forms. The film's change leaves out any atom that is added or taken out, with its bonds.", "film's_making": "The film is modelled by 8 cubic, periodic and stoichiometric cells of 174 atoms, with no surface and no hydrogen of their own. A learned potential cooled each from a melt, at 10 K/ps from 1,900 to 700 K, at no pressure. r²SCAN relaxed the cells to zero pressure, though a cube keeps a shear stress of about 1 GPa, and aged them: it put a vacancy (neutral, and +2) or a proton at each O, or a hydride beside each metal atom, relaxed, undid that and relaxed again, and kept any form that was over 0.04 eV lower with no O–O or metal–metal bond. A wider search can still find lower ones. A sputtered or ALD film isn't made so, and its structure may differ.", "known_errors": "At 30 sites of ten such defects in three compositions, r²SCAN's search was repeated with up to twice the starts and other random shakes. Of their 55 forms, 51 kept their energy within 0.05 eV. The other four differed by 0.3 to 0.5 eV (20 to 35% of r²SCAN's mean gap), two each way, so a search can miss a lower form. In cells four times as large, relaxed again in r²SCAN at the lower cutoff and with no new search, 55 formation energies moved by 0.13 eV, and 39 levels by 0.12 (root mean squares; both about 9% of that gap). Those of charged added O, of two holes and of two trapped electrons moved by up to 0.5. At the same structures, 16 r²SCAN levels differed in VASP by 0.04 eV, and 47 formation energies by 0.08 (root mean squares; 3 and 6% of that gap). From each method's conduction edge, 27 two-electron levels of added O, and of N, F or Cl in an O's place, lay on average 0.60 eV higher in r²SCAN than in the RPA with G₀W₀'s edge, and 0.42 higher in HSE06 (20 and 14% of G₀W₀'s gap). DD-PBE0's and HISS's differed from the RPA's by 2 and 4% of it (root mean squares).", "lab_check": "No energy or level of this defect in an amorphous film was compared with a measurement, so those and their trends with composition are unchecked. In crystals, the enthalpies of making Zn₃N₂, GaN and InN from their metals' oxides and N₂, with O₂ given off, were compared with measured ones, at 298 K and with r²SCAN's harmonic modes. HSE06's were 8% too low (0.39 eV for each N; a root mean square), which misses our bar of 0.2 eV, DD-PBE0's 8%, r²SCAN's 6% and HISS's 3%. HSE06's changes between metals were off by 22% of the measured changes, within our bar of 50%. In crystalline ZnO, the (0/−1) level's depth under the conduction edge was compared with a measured optical threshold. HSE06's was 45% too shallow (0.95 eV), which misses our bar of 0.3 eV, r²SCAN's 72%, DD-PBE0's 30% and HISS's 27%, though a threshold can overstate a level's depth. There HSE06 puts most of the neutral form's hole on N, as is observed. The level's change between oxides is unchecked. HSE06's gap of amorphous InGaZnO₄ is 21% under measured ones, and DD-PBE0's and HISS's are 8 to 9% over.", "cell": {"atoms": "In36 Ga24 Zn12 O102", "side_Å": 13.07, "film's_density_g/cm³": 6.15}, "site": "cell 7, site 76 (In3), an O that was chosen at random, apart from its cell's others", "that_O_in_the_perfect_film": {"its_metals_(and_how_many_O_each_has)": "In at 2.08 Å (6 O), In at 2.13 Å (5 O), In at 2.27 Å (6 O)", "Bader_charge_e": -1.27, "electron's_potential_energy_over_the_mean_at_O_eV": 0.18, "atoms_within_3.5_Å_of_it_xyz": "O 0.00 0.00 0.00; In -1.28 -0.15 -1.63; In 1.74 -1.22 -0.03; In -0.33 2.24 0.10; O -2.32 1.67 -0.47; O 2.20 -0.44 1.87; O -0.38 1.99 -2.20; O 1.71 2.52 0.18; In -1.83 0.48 2.46; O -0.86 -3.11 0.26; O -2.72 -1.62 -1.06; O -0.95 2.38 2.24; O 2.33 -1.51 -2.00"}, "cell's_gap_eV": {"r²SCAN": 1.29, "HSE06": 2.39, "DD-PBE0": 3.25, "HISS": 3.32, "HSE06, relaxed": 2.43}, "calculated_static_permittivity_in_the_correction": 14.0, "charges": [{"charge": "+1", "starting_structures": "33", "it_is": "N bonded to an O", "bonds": ["O–N at 1.546 Å"], "its_anions": [{"atom": "O", "its_metals_(and_how_many_O_each_has)": "In at 2.11 Å (5 O), In at 2.26 Å (6 O), In at 2.35 Å (5 O)", "Bader_charge_e": -0.93}, {"atom": "N", "its_metals_(and_how_many_O_each_has)": "In at 2.11 Å (4 O), In at 2.11 Å (5 O), In at 2.20 Å (5 O)", "Bader_charge_e": -0.85}], "from_the_chosen_site_Å": 2.33, "film's_change": {"furthest_move": "In by 1.18 Å", "move_over_0.5_Å": "1 In", "bonds_broken": "1 In–O", "bonds_made": "2 In–O"}, "atoms_within_3.5_Å_xyz": "O -0.50 0.54 -0.25; N 0.50 -0.54 0.25; In 1.70 1.19 0.28; In 0.73 -1.54 -1.59; In 0.09 -0.73 2.40; In -2.51 0.73 0.34; O 1.56 0.79 -2.00; In -0.50 1.45 -2.32; O -1.94 -0.11 2.17; O 0.95 1.28 2.45; O -0.86 -0.74 -2.75; O -0.73 -3.05 -1.04; O 1.13 3.12 0.55; O -2.62 1.64 -1.61", "its_own_atoms'_wavenumbers_cm⁻¹": [764, 677, 538, 470, 286, 215], "highest_filled_Kohn–Sham_level,_where_it's_over_the_valence_edge_and_lies_at_the_defect,_from_the_conduction_edge_eV": {"HSE06": -2.18, "DD-PBE0": -3.04, "HISS": -3.08, "HSE06, relaxed": -2.17}, "formation_energy_eV": {"r²SCAN": 5.12, "HSE06": 5.09, "DD-PBE0": 5.46, "HISS": 5.56, "HSE06, relaxed": 5.12}, "of_which_the_images'_correction_in_r²SCAN_eV": 0.09, "to_add_for_a_free_energy_eV": {"against": "1 bar of N₂ and 0.2 bar of O₂", "100 °C": -0.03}}, {"charge": "0", "starting_structures": "8, of which 1 shared their charge with a band, or had no bond to hold it", "its_anions": [{"atom": "N", "its_metals_(and_how_many_O_each_has)": "In at 2.12 Å (5 O), In at 2.18 Å (4 O), In at 2.32 Å (5 O)", "Bader_charge_e": -1.1, "spin": 0.82}], "atoms_with_at_least_0.1_of_the_hole's_spin": [{"atom": "N", "its_metals_(and_how_many_O_each_has)": "In at 2.12 Å (5 O), In at 2.18 Å (4 O), In at 2.32 Å (5 O)", "Bader_charge_e": -1.1, "spin": 0.82, "is_the_defect's_own_atom": true}], "from_the_chosen_site_Å": 0.11, "film's_change": {"furthest_move": "O by 0.16 Å"}, "atoms_within_3.5_Å_xyz": "N 0.00 0.00 0.00; In -1.34 -0.18 -1.63; In 1.77 -1.27 0.03; In -0.48 2.26 0.19; O -0.49 2.01 -2.14; O 1.58 2.52 0.23; O 2.22 -0.47 1.96; O -2.46 1.72 -0.40; O -0.95 -3.10 0.31; In -1.96 0.50 2.56; O -2.81 -1.62 -1.03; O 2.31 -1.54 -1.98; In 2.82 1.47 1.46", "formation_energy_eV": {"r²SCAN": 4.54, "HSE06": 4.58, "DD-PBE0": 4.58, "HISS": 4.64, "HSE06, relaxed": 4.56}}, {"charge": "−1", "starting_structures": "22", "it_is": "a nitride ion", "its_anions": [{"atom": "N", "its_metals_(and_how_many_O_each_has)": "In at 2.12 Å (5 O), In at 2.16 Å (4 O), In at 2.25 Å (5 O), In at 2.25 Å (4 O)", "Bader_charge_e": -1.5}], "from_the_chosen_site_Å": 0.29, "film's_change": {"furthest_move": "In by 0.56 Å", "move_over_0.5_Å": "1 In", "bonds_broken": "1 In–O"}, "atoms_within_3.5_Å_xyz": "N 0.00 0.00 0.00; In -1.10 -0.21 -1.79; In 1.79 -1.20 -0.19; In -0.08 2.24 -0.17; In -1.37 0.29 1.77; O -2.15 1.78 -0.70; O 2.50 -0.50 1.69; O -0.17 1.99 -2.44; O 1.97 2.51 -0.05; O -0.75 2.38 2.02; O -0.71 -3.20 0.07; O 0.08 0.13 3.32; O -2.56 -1.70 -1.27", "its_own_atoms'_wavenumbers_cm⁻¹": [578, 521, 400], "highest_filled_Kohn–Sham_level,_where_it's_over_the_valence_edge_and_lies_at_the_defect,_from_the_conduction_edge_eV": {"r²SCAN": -0.99, "HSE06": -1.9, "DD-PBE0": -2.74, "HISS": -2.71, "HSE06, relaxed": -1.99}, "formation_energy_eV": {"r²SCAN": 3.81, "HSE06": 3.59, "DD-PBE0": 3.25, "HISS": 3.43, "HSE06, relaxed": 3.55}, "of_which_the_images'_correction_in_r²SCAN_eV": 0.1, "to_add_for_a_free_energy_eV": {"against": "1 bar of N₂ and 0.2 bar of O₂"}}], "between_the_charges'_forms_in_r²SCAN_Å": {"+1 and 0": 2.4, "+1 and −1": 2.2, "0 and −1": 0.4}, "levels_from_the_conduction_edge_eV": {"(+1/−1)": {"r²SCAN": -0.66, "HSE06": -0.75, "DD-PBE0": -1.1, "HISS": -1.07, "HSE06, relaxed": -0.78}, "(+1/0)": {"r²SCAN": -0.59, "HSE06": -0.51, "DD-PBE0": -0.88, "HISS": -0.92, "HSE06, relaxed": -0.56}, "(0/−1)": {"r²SCAN": -0.73, "HSE06": -0.98, "DD-PBE0": -1.33, "HISS": -1.21, "HSE06, relaxed": -1.01}}, "those_levels_over_the_valence_edge_eV": {"(+1/−1)": {"r²SCAN": 0.64, "HSE06": 1.64, "DD-PBE0": 2.14, "HISS": 2.25, "HSE06, relaxed": 1.65}, "(+1/0)": {"r²SCAN": 0.71, "HSE06": 1.88, "DD-PBE0": 2.37, "HISS": 2.4, "HSE06, relaxed": 1.87}, "(0/−1)": {"r²SCAN": 0.57, "HSE06": 1.4, "DD-PBE0": 1.91, "HISS": 2.11, "HSE06, relaxed": 1.42}}, "correlation_energy_U,_the_second_electron's_level_less_the_first's_eV": {"r²SCAN": -0.14, "HSE06": -0.48, "DD-PBE0": -0.45, "HISS": -0.29, "HSE06, relaxed": -0.46}, "stablest_of_these_charges_at_the_conduction_edge,_before_any_hop": {"r²SCAN": "−1", "HSE06": "−1", "DD-PBE0": "−1", "HISS": "−1", "HSE06, relaxed": "−1"}, "those_methods_agree_on_it": true, "formation_energy_of_this_site's_bare_vacancy,_before_any_settling_elsewhere,_by_charge_eV": {"+2": {"r²SCAN": 3.4, "HSE06": 3.46, "DD-PBE0": 4.21, "HISS": 4.39, "HSE06, relaxed": 3.53}, "0": {"r²SCAN": 3.17, "HSE06": 2.88, "DD-PBE0": 2.92, "HISS": 3.24, "HSE06, relaxed": 2.89}}, "energy_of_filling_it_from_½N₂,_with_electrons_at_the_conduction_edge_eV": {"from charge 0 to −1": {"r²SCAN": 0.65, "HSE06": 0.72, "DD-PBE0": 0.33, "HISS": 0.18, "HSE06, relaxed": 0.66}, "from charge +2 to −1": {"r²SCAN": 0.41, "HSE06": 0.13, "DD-PBE0": -0.97, "HISS": -0.96, "HSE06, relaxed": 0.03}}, "note_on_the_runs": "A run of rough relaxations has up to four, with the time of all and the steps of the longest.", "run_times": ["rough r²SCAN relaxations of a search, in our DFT code, 32 runs (174 atoms): 88 to 1,808 s each on 4 vCPUs (AMD EPYC, Intel Xeon).", "relaxations with a learned potential, and not DFT, 2 runs (174 atoms): 5 to 8 s each on one shared H100.", "r²SCAN relaxation and single point, in our DFT code, 3 runs (174 atoms): 243 to 406 s each on 8 vCPUs (AMD EPYC, Intel Xeon).", "single points in HSE06, DD-PBE0, HISS, with the search for lower states, in our DFT code, 3 runs (174 atoms): 45 to 106 s each on one H100.", "HSE06 relaxation and single point, in our DFT code, 3 runs (174 atoms): 23 to 68 s each on one H100.", "r²SCAN force constants by finite differences, in our DFT code, 3 runs (174 atoms): 223 to 533 s each on 8 vCPUs (AMD EPYC).", "the molecule N₂ in each method, with its modes, in our DFT code (2 atoms): 489 s on 8 vCPUs (Intel Xeon).", "the molecule O₂ in each method, in our DFT code (2 atoms): 291 s on 8 vCPUs (AMD EPYC).", "rough r²SCAN relaxations of a search, in our DFT code (174 atoms): 15 s on one H200.", "r²SCAN relaxation and single point, in our DFT code (174 atoms): 17 s on one H200.", "single points in HSE06, DD-PBE0, HISS, with the search for lower states, in our DFT code (174 atoms): 40 s on one H200.", "HSE06 relaxation and single point, in our DFT code (174 atoms): 29 s on one H200.", "single points in r²SCAN, HSE06, DD-PBE0, HISS, with the search for lower states, in our DFT code (174 atoms): 172 s on one H200.", "single points in HSE06, with the search for lower states, in our DFT code (174 atoms): 41 s on one H200."]}